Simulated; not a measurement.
{"formula": "ZnAlCrS4", "space_group": "Imma", "property": "band gap", "method": {"name": "HSE06, without phonons or spin–orbit coupling", "program": "dft", "known_error": "In our tests on 44 magnetic insulators of 3d metals, HSE06 missed the measured gap, mostly an edge of absorption, by 0.7 eV on average, and was usually too wide."}, "notes": ["Whether the gap is direct is judged in the zone of the magnetic cell, which is twice as large as the crystal's primitive cell and folds its bands.", "HSE06 can open a false gap in a magnetic chalcogenide, pnictide or intermetallic compound of V, Cr, Fe, Co or Ni that is really a metal, or make a real gap far too wide: in one of our tests three times the measured one.", "Excitations within a partly filled d shell can absorb light far below this gap.", "The remaining notes are on the crystal's structure and ground state.", "r²SCAN can choose the wrong magnetic order, or give one to a crystal that really has none."], "values": {"band_gap_eV": 2.61, "gap_type": "indirect", "least_direct_gap_eV": 2.66}, "structure": {"cell": {"a": 7.068, "b": 7.078, "c": 10.013}, "sites": [["Zn", "4e", 0, 0.25, 0.6262], ["Al", "4c", 0.25, 0.25, 0.25], ["Cr", "4a", 0, 0, 0], ["S", "8h", 0, 0.0191, 0.2406], ["S", "8i", 0.2317, 0.25, 0.0099]], "relaxed_in": "r²SCAN", "starting_structure": "a calculated one from the Materials Project"}, "ground_state": {"method": "r²SCAN", "program": "dft", "energy_above_hull_meV_per_atom": 0, "band_gap_eV": 1.89, "magnetic_order": "antiferromagnetic"}, "run_times": {"this_property": ["HSE06 single point with band energies (28 atoms, 18 k-points, bands at 6 k-points, spin-polarised): 61 s on 16 vCPUs (AMD EPYC)."]}}